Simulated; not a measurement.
{"what": "The passage of one Al atom through monolayer 1H-MoSe₂ with a vacancy of one Mo and all its six Se neighbours.", "series": ["Metals through monolayer 1H-MoSe₂ with a vacancy of one Mo and all its six Se neighbours (the metal changes)", "Al through openings in monolayer 1H-MoSe₂ (the opening changes)"], "method": "Plane-wave PAW DFT in our DFT code, with a smooth cutoff about 450 eV, Gaussian smearing of 0.01 eV, a dipole correction and a search for lower electronic states at each minimum and top. Structures, and every value that names no other method, are from r²SCAN+rVV10 on Γ alone, at its own lattice constant. The values of HSE06+rVV10, rev-vdW-DF2, RPBE are single points at those structures, and not their own minima or saddles. HSE06's rVV10 has our DFT code's own fitted damping. RPBE has no dispersion. Each value under energies includes the change that r²SCAN+rVV10 gave on a Γ-centred 3×3 k-mesh. The periodic cell is neutral, with one guest, and the sheet free-standing, with no substrate, metal film or field. Energies are static, with no zero-point or thermal terms, and with collinear spin and no spin–orbit coupling.", "search": "The learned potential PET-MAD-S 1.6 proposed the structures: it dropped the atom on up to ten spots of each face (or of one, where they're alike) and put it at 16 random places in the sheet, all within 3.9 Å of the defect's middle. The minima and tops given here were then relaxed in r²SCAN+rVV10, with every atom free and the cell fixed, the tops by a climbing elastic band. The atom was also dropped into the widest channel in r²SCAN+rVV10 itself. The path is the lowest over all those hops, which may be joined through copies by symmetry. Hops that looked far lower than the highest weren't climbed. No path was tried on which the atom stays behind in place of one of the sheet's, so a lower route may exist.", "lab_check": "The barriers are unchecked, as we found no measured one for a metal's passage through a known opening. Against related measurements, mostly on supported sheets or bulk crystals, r²SCAN+rVV10 missed two of our marks. Taking a top under the free atom's energy plus 0.3 eV as passable, it gave 4 of 5 reported outcomes (3 of them inferred with DFT's help), but not the only one that was blocked, Au at bilayer silica. For K on graphene it gave a binding 46% (0.46 eV) stronger, and a height just over 7% lower, than those on graphite, against marks of 25% and 7%. It met our marks on 6 bond lengths in graphene's holes (1.2% off on average; 4 are EXAFS fits of N-doped carbon powders) and on adatoms' sites and magnetism (5 of 6 right, but not Co's site).", "known_errors": "The search can miss a lower path or minimum. A second one, with other random starts and twice the effort, moved 5 of 58 random cases' barriers by over 0.1 eV: one down by 0.4 eV (53%), and four up by 8 to 14%. Another learned potential led DFT to a barrier over 0.1 eV lower in 2 of 27 (by 4 to 5%), and to such a deeper minimum in 1 of 28 (by 7% of its binding). Cells about twice as large moved 10 barriers by 0.05 eV on average (1.5% of their mean, but 45% of the smallest), and their binding energies by up to 7%, though the cases that depend most on the k-mesh weren't among them. In 4 cases VASP, on the same structures, differed by up to 0.02 eV in the barrier (at most 8%) and up to 0.13 eV in the binding energy (29% of that one).", "definitions": "A minimum counts if the guest has pulled none of the sheet's atoms from its place and lies within 4.7 Å of the defect's axis, or else only where no other was found. A landing is the lowest such one that an atom dropped from that side relaxed into, which can lie within the sheet, or at which the proposed paths stopped at over 2.2 Å from the middle on that side, if the way from there has the same top. A barrier is the path's top over that landing, so it leaves out the energy to get away again afterwards. The binding energy is the free atom's and the empty sheet's, less that of the deepest minimum that counts, which needn't lie on the path. A height is over the sheet's middle plane, as that lies about the atom. The solid metal is fcc Al.", "empty_sheet": {"cell": "Mo26Se48", "unstrained_lattice_constant_A": 3.304, "faces_are_alike": true, "widest_straight_channel_radius_to_the_nuclei_A": 3.23, "cell_moment_muB": {"r²SCAN+rVV10": 4.0, "HSE06+rVV10": 4.0, "rev-vdW-DF2": 0.01, "RPBE": 4.0}, "highest_filled_and_lowest_empty_level_from_the_upper_vacuum_eV": {"r²SCAN+rVV10": [-5.34, -5.01], "HSE06+rVV10": [-5.64, -4.82]}, "about": "This is the lowest form that was found from starts near the plain cut. One whose atoms have hopped to other sites could be lower.", "largest_move_as_the_opening_relaxed_A": 0.41}, "free_atom_moment_muB": {"r²SCAN+rVV10": 1.0, "HSE06+rVV10": 1.0, "rev-vdW-DF2": 1.0, "RPBE": 1.0}, "outcome": "From above the atom relaxes as far as it does from below, so no barrier was found on the way in. What holds it back is the depth of its minimum. In r²SCAN+rVV10 the opening holds the atom 4.8 eV more tightly than the perfect sheet does, so getting away costs more than passing.", "energies": {"barrier_from_above_eV": {"r²SCAN+rVV10": 0.0}, "binding_energy_eV": {"r²SCAN+rVV10": 6.17, "HSE06+rVV10": 6.07, "rev-vdW-DF2": 5.89, "RPBE": 5.6}, "deepest_minimum_over_the_solid_metal_eV": {"r²SCAN+rVV10": -2.44}, "deepest_minimum_over_an_adatom_on_the_perfect_sheet_eV": {"r²SCAN+rVV10": -4.81, "HSE06+rVV10": -4.59, "rev-vdW-DF2": -4.63, "RPBE": -4.81}}, "agreement": {"binding_energy": "The 4 functionals span 0.57 eV (9% of r²SCAN+rVV10's value), and agree on the sign."}, "landing_from_above": {"height_A": 0.0, "nearest_neighbours_A": {"Mo": [3.02, 3.02, 3.04, 3.04, 3.04, 3.04]}, "guest_hirshfeld_moment_muB": 0.04, "guest_bader_charge_e": 0.34, "largest_move_of_a_sheet_atom_A": 0.29, "cell_moment_muB": {"r²SCAN+rVV10": 1.0, "HSE06+rVV10": 1.0, "rev-vdW-DF2": 1.0, "RPBE": 1.0}, "highest_filled_and_lowest_empty_level_from_the_upper_vacuum_eV": {"r²SCAN+rVV10": [-5.45, -5.19], "HSE06+rVV10": [-5.72, -5.03]}}, "structures": {"about": "Cartesian positions in Å, from r²SCAN+rVV10, of the guest and of 24 of the sheet's atoms about its way.", "cell": [[14.866, 8.583, 0.0], [-14.866, 8.583, 0.0], [0.0, 0.0, 17.0]], "empty": ["Mo 3.23 -0.29 0.00", "Se 4.89 -0.98 1.68", "Se 4.89 -0.98 -1.68", "Se -2.96 1.71 1.56", "Se -2.96 1.71 -1.56", "Mo -1.33 2.95 0.00", "Se -1.60 4.72 1.68", "Se -1.60 4.72 -1.68", "Mo 1.36 2.97 0.00", "Se 2.98 1.72 1.58", "Se 2.98 1.72 -1.58", "Se 1.60 4.74 1.69", "Se 1.60 4.74 -1.69", "Mo -1.89 -2.66 0.00", "Se 0.00 -3.44 1.58", "Se 0.00 -3.44 -1.58", "Mo 1.86 -2.65 0.00", "Se 3.29 -3.75 1.69", "Se 3.29 -3.75 -1.68", "Se -3.30 -3.76 1.69", "Se -3.30 -3.76 -1.69", "Se -4.89 -0.98 1.68", "Se -4.89 -0.98 -1.68", "Mo -3.22 -0.32 0.00"], "landing_from_above": ["Al -0.01 -0.01 0.00", "Mo 3.03 -0.14 0.00", "Se 4.79 -0.91 1.64", "Se 4.79 -0.91 -1.64", "Se -3.07 1.77 1.64", "Se -3.07 1.78 -1.65", "Mo -1.41 2.69 0.00", "Se -1.60 4.60 1.64", "Se -1.60 4.60 -1.64", "Mo 1.39 2.69 0.00", "Se 3.04 1.76 1.64", "Se 3.04 1.76 -1.64", "Se 1.60 4.60 1.64", "Se 1.60 4.60 -1.64", "Mo -1.61 -2.56 0.00", "Se 0.00 -3.55 1.64", "Se 0.00 -3.55 -1.65", "Mo 1.62 -2.57 0.00", "Se 3.19 -3.69 1.64", "Se 3.19 -3.69 -1.64", "Se -3.18 -3.68 1.63", "Se -3.18 -3.68 -1.63", "Se -4.78 -0.91 1.63", "Se -4.78 -0.91 -1.63", "Mo -3.03 -0.12 0.00"]}, "run_times": ["relaxation with r²SCAN+rVV10 in our DFT code (3 atoms): 7 s on 8 vCPUs (AMD EPYC).", "starting structures, relaxed by the learned potential PET-MAD-S 1.6 (74 atoms): 54 s on 4 vCPUs (AMD EPYC).", "r²SCAN+rVV10 relaxations in our DFT code, with searches for lower electronic states, 22 runs (74 to 75 atoms): 1,106 to 2,162 s each on 16 vCPUs (AMD EPYC).", "a search for resting places and paths, by the learned potential PET-MAD-S 1.6 (75 atoms): 184 s on 8 vCPUs (AMD EPYC).", "single points in our DFT code, with searches for lower electronic states, by r²SCAN+rVV10, rev-vdW-DF2, RPBE, 3 runs (1 to 75 atoms): 148 to 3,303 s each on 16 vCPUs (AMD EPYC, Intel Xeon).", "HSE06+rVV10 single point in our DFT code, started from r²SCAN+rVV10's, with searches for lower electronic states, 2 runs (1 to 75 atoms): 21 to 135 s each on one H200.", "HSE06+rVV10 single point in our DFT code, started from r²SCAN+rVV10's, with searches for lower electronic states (74 atoms): 257 s on one H100.", "r²SCAN+rVV10 relaxation of the solid metal in our DFT code (1 atoms): 6 s on 8 vCPUs (AMD EPYC)."]}